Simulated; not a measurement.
{"formula": "Mg4Ir2InSn", "space_group": "P-6m2", "property": "plasma frequency and Fermi velocity", "method": {"name": "r²SCAN", "program": "The DFT code and BoltzTraP2 26.3.1", "known_error": "In our tests on 28 metals, its plasma frequencies missed the measured ones by 13% in the median and were mostly too high, most of all in the magnets Fe and FeSn, at 1.7 and 2.6 times the measured."}, "notes": ["BoltzTraP2 interpolated the bands from 720 irreducible k-points. The sums over the Fermi surface are at 300 K, without spin–orbit coupling. The plasma frequency is Drude's, unscreened. All electrons are taken to have one mean free path λ, which isn't calculated. Correlations that make electrons heavier are left out."], "values": {"plasma_frequency_eV": 4.8, "rms_fermi_velocity_1e5_m_per_s": 5.19, "resistivity_times_mean_free_path_1e-16_ohm_m2": 12.9, "lowest_plasma_frequency_eV": 3.39, "highest_plasma_frequency_eV": 5.37, "resistivity_times_mean_free_path_along_best_axis_1e-16_ohm_m2": 11.2, "resistivity_times_mean_free_path_along_worst_axis_1e-16_ohm_m2": 18.7}, "structure": {"cell": {"a": 4.578, "c": 8.459}, "sites": [["Mg", "2g", 0, 0, 0.3244], ["Mg", "2h", "1/3", "2/3", 0.1699], ["Ir", "1a", 0, 0, 0], ["Ir", "1d", "1/3", "2/3", 0.5], ["In", "1e", "2/3", "1/3", 0], ["Sn", "1f", "2/3", "1/3", 0.5]], "relaxed_in": "r²SCAN", "starting_structure": "a calculated one from the Open Quantum Materials Database"}, "ground_state": {"method": "r²SCAN", "program": "dft", "energy_above_hull_meV_per_atom": 12, "magnetic_order": "none"}, "notes_on_the_results": {"notes": ["The plasma frequency is 5.37 eV in the ab plane and 3.39 along c, with a root mean square of 4.80. On their own k-mesh, these sums have 0.63 states per eV and atom at the Fermi level.", "The resistivity times λ is 11.2 × 10⁻¹⁶ Ω m² in the ab plane and 18.7 along c, with a harmonic mean of 12.9."]}, "run_times": {"this_property": ["r²SCAN single point with band energies, 2 runs (8 atoms, 405 k-points): 21 s (bands at 56 k-points) and 28 s (bands at 120 k-points) on 4 vCPUs (AMD EPYC).", "r²SCAN single point with band energies, 4 runs (8 atoms, 405 k-points): from 11 s (bands at 320 k-points) to 21 s (bands at 720 k-points) on 16 vCPUs (AMD EPYC), summing to 62 s.", "BoltzTraP2, band interpolation and Boltzmann transport, 4 runs (8 atoms, 5 bands): from 7 s (56 irreducible k-points) to 14 s (720 irreducible k-points) on 4 vCPUs (AMD EPYC), summing to 41 s.", "r²SCAN single point with band energies (8 atoms, 405 k-points, bands at 320 k-points): 19 s on 16 vCPUs (AMD EPYC).", "Together these used 28 vCPU-minutes."]}}